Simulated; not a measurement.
{"formula": "CsRb2YBr6", "space_group": "P2_1/c", "property": "band gap", "method": {"name": "HSE06, without phonons or spin–orbit coupling, but for the values that name the coupling", "program": "dft"}, "notes": ["Coordinates of k are in the reciprocal axes of the conventional cell."], "values": {"band_gap_eV": 5.68, "gap_type": "indirect", "valence_top_at": "zone-boundary point k = (0, 0.5, 0.5)", "conduction_bottom_at": "Γ", "least_direct_gap_eV": 5.75, "least_direct_gap_at": "Γ", "band_gap_with_spin_orbit_eV": 5.61}, "structure": {"cell": {"a": 7.93, "b": 8.847, "c": 13.163, "beta": 121.82}, "sites": [["Cs", "2a", 0, 0, 0], ["Rb", "4e", 0.2014, 0.0858, 0.7399], ["Y", "2d", 0.5, 0, 0.5], ["Br", "4e", 0.1615, 0.1601, 0.4502], ["Br", "4e", 0.2683, 0.7364, 0.4076], ["Br", "4e", 0.4313, 0.0788, 0.2762]], "relaxed_in": "r²SCAN+rVV10", "starting_structure": "a calculated one from the Alexandria database"}, "ground_state": {"method": "r²SCAN+rVV10", "program": "dft", "energy_above_hull_meV_per_atom": 38, "band_gap_eV": 4.89, "magnetic_order": "none"}, "notes_on_the_results": {"notes": ["The gap with spin–orbit coupling is HSE06's, less the 0.07 eV that the coupling takes from the gap in r²SCAN on this structure."], "on_the_method": {"known_error": "In our tests on ten ionic halides to which it gave 4 to 6 eV, HSE06 was 1.1 to 2.6 eV narrower than the measured band gap."}}, "run_times": {"this_property": ["HSE06 single point with band energies (20 atoms, 8 k-points, bands at 7 k-points): 12 s on 32 vCPUs (AMD EPYC).", "r²SCAN single point (20 atoms, 12 k-points): 5 s on 4 vCPUs (AMD EPYC).", "r²SCAN single point (20 atoms, 60 k-points): 7 s on 16 vCPUs (AMD EPYC).", "r²SCAN single point with band energies, 3 runs (20 atoms, 12 k-points): from 9 s (bands at 40 k-points) to 12 s (bands at 10 k-points) on 16 vCPUs, summing to 32 s.", "r²SCAN+SOC single point with band energies (20 atoms, 12 k-points, with a search for the band edges over many further k-points): 21 s on 16 vCPUs (AMD EPYC).", "Together these used 23 vCPU-minutes.", "Of these, the runs added for a study of the band edges with spin–orbit coupling (methods run: r²SCAN, r²SCAN+SOC) used 16 vCPU-minutes.", "A calculation may also rest on runs that weren't added for it."]}}